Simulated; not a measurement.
{"formula": "Ti5RhSb2", "space_group": "I4/mcm", "property": "magnetic ground state among collinear orders", "method": {"name": "r²SCAN", "program": "dft", "known_error": "On metals with no moment on V to Ni or in an f shell in our tests, it told rightly whether a magnet has a net moment or is an antiferromagnet in 4 of 7, gave moments to 7 of 18 that have no magnetic order, and made weak magnets' moments several times too large. Its competing phases and elements may have used one too. Put on one zero, their energies agreed within 0.13 meV per atom in nine of ten, but about one magnetic run in fifty ended in another state."}, "notes": ["The moments are spins alone, and a site's is that within a sphere whose radius is about 0.4 of its atom's shortest bond.", "A label such as Ti1 counts that element's sites, in the structure's order.", "The values with spin–orbit coupling rest on a further run, with no atom moved and the spins started along c. All the others leave it out."], "caution": "Some of these results are doubtful; see the notes after them.", "values": {"magnetic_order": "antiferromagnetic", "kind_of_order_is_decided_in_this_method": true, "net_moment_μB_per_formula_unit": 0.0, "site_moments_μB": {"Ti1": [0.47, -0.47], "Ti2": [0.48, -0.48]}, "with_spin_orbit": {"sizes_of_spin_moments_μB": {"Ti": 0.48}}, "without_it_on_the_same_k_points": {"sizes_of_spin_moments_μB": {"Ti": 0.48}}, "list_of_orders": [{"order": "the ground state's order (spins opposed in none of the Ti2–Ti2 pairs at 3.04 Å and all at 3.29 Å)", "energy_meV_per_magnetic_atom": -4.6}, {"order": "parallel spins (0.3 μB on only 4/5 of the Ti)", "energy_meV_per_magnetic_atom": 0}, {"order": "spins opposed in all of the Ti2–Ti2 pairs at 3.04 Å (0.2 μB on only 2/5 of the Ti)", "energy_meV_per_magnetic_atom": 4.0}, {"order": "no moments", "energy_meV_per_magnetic_atom": 4.5}]}, "structure": {"cell": {"a": 10.449, "c": 5.241}, "sites": [["Ti", "4b", 0, 0.5, 0.25], ["Ti", "16k", 0.0731, 0.2104, 0], ["Rh", "4a", 0, 0, 0.25], ["Sb", "8h", 0.1632, 0.6632, 0]], "relaxed_in": "r²SCAN", "starting_structure": "a calculated one from the Materials Project"}, "ground_state": {"method": "r²SCAN", "program": "dft", "energy_above_hull_meV_per_atom": 46}, "notes_on_the_results": {"notes": ["By their coarse meshes of k-points, the list's energies can be several meV off.", "Spins are parallel out to 3.20 Å, and opposed in all of the Ti2–Ti2 pairs at 3.29 Å and in all at 3.31 Å. DFT often gives a metal weak moments that the real one lacks, so this one's may not be real.", "This is the lowest state found from 32 collinear starts. The list's distances and energies, per Ti, are from rougher runs with fewer k-points, on the structure relaxed from parallel spins. With the two compared states relaxed and with the full k-points, this state lies 4.8 meV per Ti below parallel spins."]}}